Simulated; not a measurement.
{"material": "NiSi on β-Ga₂O₃(010)", "family": "contacts to zinc oxide and gallium oxide", "design": {"semiconductor": "beta-Ga2O3", "face": "(010)", "contact": "NiSi"}, "name": "NiSi on β-Ga₂O₃(010)", "semiconductor": "beta-Ga2O3", "semiconductor_face": "(010)", "contact": "NiSi", "contact_structure": "MnP type", "contact_space_group": "Pnma", "spin": "none, so any magnetic order is left out", "terminating_element": null, "segregated_element": null, "method": "Periodic cells of alternating semiconductor and contact, each with two interfaces and its own orientation of the contact, which takes the strain. The learned potential PET-MAD chose each cell's endings and arrangement. The DFT code then relaxed all but the semiconductor's middle in r²SCAN (PAW, 480 eV). A barrier joins r²SCAN's Fermi level to the bulk's HSE06 band edges through the electrostatic potential in that middle. It and the interface energy are means of the cell's two interfaces. The interface energy is against the bulk semiconductor and the strained contact, whose strain energy is the learned potential's, at the chemical potentials given, and against the pure element for any added atoms. A relaxation has settled once its forces are under 0.12 eV/Å and the next step promises under 0.03 eV, or once they are under 0.35 eV/Å and two steps have gained under 0.03 eV.", "check_against_measurements": {"summary": "This method failed its comparison with measurements on such contacts. Against published electron barriers of 28 contacts on ZnO and β-Ga₂O₃, it was 0.57 eV off (root mean square), and 0.28 eV too low on average. The difference between two contacts was 0.75 eV off, which is worse than the 0.25 eV of predicting none, as it makes barriers vary with the metal far more than measured ones do. Compounds and interface energies are unchecked. That comparison came before the search was made to favour stoichiometric faces, and a rerun of most of its cases was still worse than predicting none. The calculated gaps of ZnO and β-Ga₂O₃ are only 2.50 and 4.19 eV, against a measured 3.35 (as quoted in Allen's thesis, University of Canterbury, 2008) and 4.88 (as quoted by Mock et al., Physical Review B 96, 245205, 2017), so hole barriers are probably too low. So these values are this method's, and aren't known to be a real contact's.", "properties": {}}, "notes": ["every interface is clean and at 0 K; the search lets the outer 3 to 4 Å of each crystal mix, which for a reactive metal can take up most or all of the contact, as that may be only 11 Å thick", "the search is short and can miss the lowest arrangement, and the barriers have no image lowering or band bending", "the k-mesh is shifted to leave out the zone's centre, so states at a band's very edge aren't sampled; a negative barrier means that the Fermi level lies in the band, and its size is rough"], "caution": "Some of these results are doubtful; see the notes after them.", "electron_barrier_eV": 0.55, "hole_barrier_eV": 3.64, "hse06_band_gap_eV": 4.19, "interface_energy_J_per_m2": 0.31, "values_are": "means over the cells", "cells_without_a_result": 0, "barrier_standard_error_eV": 0.54, "barrier_standard_error_is": "from the difference between a cell's two interfaces", "chemical_potentials_against_the_elements_eV": {"Ga": -2.61, "O": -1.74, "Ni": -0.48, "Si": -0.48}, "cells": [{"contact_face": "(111)", "contact_strains_percent": [-2.4, -7.0], "area_angstrom2": 69.1, "formula": "Ga56Ni36O91Si40", "electron_barrier_eV": 0.55, "hole_barrier_eV": 3.64, "interface_energy_J_per_m2": 0.31, "rough_electron_barriers_at_the_semiconductors_upper_and_lower_faces_from_the_field_in_its_middle_eV": [1.09, 0.01], "k_mesh": [6, 2, 1], "largest_force_eV_per_angstrom": 0.115, "relaxation_settled": true, "thickest_mixed_layer_angstrom": 1.5, "contact_atoms": 76, "contact_atoms_over_3.6_angstrom_from_the_semiconductors": 44, "structure_from_the_learned_potential": {"lattice_angstrom": [[5.808, 0.0, 0.0], [2.884, 11.902, 0.0], [-1.35, 3.619, 35.952]], "species": ["Ni", "Si", "Ni", "Si", "Si", "Si", "Ni", "Ni", "Si", "Si", "Ni", "Ni", "Ni", "Ni", "Si", "Ni", "Ni", "Si", "Ni", "Si", "Ni", "Si", "Si", "O", "Si", "O", "Ga", "O", "O", "Si", "O", "Si", "O", "O", "O", "O", "Ga", "O", "O", "Ga", "Ga", "O", "Ga", "Ga", "O", "O", "O", "Ga", "O", "Ga", "O", "Ga", "Ga", "Ga", "Ga", "O", "O", "O", "O", "O", "O", "Ga", "Ga", "Ga", "Ga", "O", "O", "O", "O", "O", "O", "Ga", "Ga", "Ga", "Ga", "O", "O", "O", "O", "O", "O", "Ga", "Ga", "Ga", "Ga", "O", "O", "O", "O", "O", "O", "Ga", "Ga", "Ga", "Ga", "O", "O", "O", "O", "O", "O", "Ga", "Ga", "Ga", "Ga", "O", "O", "O", "O", "O", "O", "Ga", "Ga", "Ga", "Ga", "O", "O", "O", "O", "O", "O", "Ga", "Ga", "Ga", "Ga", "O", "O", "O", "O", "O", "O", "Ga", "Ga", "Ga", "Ga", "O", "O", "O", "O", "O", "O", "Ga", "Ga", "Ga", "O", "O", "Ga", "O", "O", "O", "O", "O", "Ga", "O", "O", "Ga", "O", "O", "Ga", "Ga", "O", "O", "O", "Ga", "Ga", "Ga", "O", "Ga", "O", "O", "O", "O", "O", "Si", "Si", "Si", "Si", "Si", "Ni", "Ni", "Ni", "Si", "Si", "Si", "Ni", "Ni", "Ni", "Ni", "Ni", "Si", "Si", "Ni", "Ni", "Si", "Si", "Ni", "Si", "Ni", "Si", "Si", "Si", "Ni", "Ni", "Ni", "Ni", "Si", "Si", "Ni", "Ni", "Si", "Si", "Si", "Si", "Ni", "Ni", "Si", "Si", "Ni", "Ni", "Ni", "Ni", "Si", "Si"], "cartesian_positions_angstrom": [[4.533, 1.766, -15.644], [6.006, 3.581, -15.712], [3.236, 7.668, -15.091], [4.736, 9.388, -14.79], [6.926, 8.4, -15.073], [2.282, 2.46, -15.253], [3.9, 4.053, -15.26], [2.597, 10.104, -14.917], [2.232, 5.382, -14.781], [6.792, 11.648, -14.675], [4.645, 11.524, -14.086], [5.458, 7.472, -13.716], [6.19, 2.255, -13.843], [5.957, 5.038, -13.903], [3.908, 2.016, -13.402], [3.593, 5.962, -13.171], [2.382, 3.727, -13.195], [2.771, 8.276, -12.89], [6.673, 9.645, -12.979], [7.153, 6.333, -12.413], [6.318, 12.024, -12.435], [4.588, 4.031, -12.428], [1.32, 0.933, -12.136], [3.854, 8.738, -11.691], [4.988, 9.953, -11.514], [3.842, 11.252, -11.391], [7.815, 10.365, -10.996], [5.01, 3.452, -10.908], [4.338, 0.227, -10.763], [6.402, 2.611, -10.543], [1.642, 3.947, -10.338], [7.11, 5.668, -10.161], [5.516, 9.794, -9.962], [5.822, 5.78, -9.224], [2.664, 5.877, -9.187], [2.488, 9.867, -9.234], [4.282, 0.964, -9.142], [5.941, 1.942, -9.085], [2.803, 2.022, -8.976], [2.938, 3.903, -8.834], [4.251, 9.817, -8.668], [4.378, 11.528, -7.75], [2.806, 7.098, -7.673], [5.823, 4.899, -7.619], [4.283, 8.221, -7.631], [7.174, 11.85, -7.628], [4.238, 3.986, -7.544], [1.453, 1.635, -7.606], [1.558, 3.844, -7.493], [7.353, 9.942, -7.521], [7.06, 8.065, -7.536], [4.342, 10.834, -6.037], [4.363, 1.018, -6.094], [2.957, 4.084, -6.019], [5.694, 7.858, -6.118], [2.733, 9.97, -6.049], [6.02, 1.801, -6.159], [5.918, 9.848, -6.087], [2.783, 2.002, -6.103], [2.881, 6.029, -6.15], [5.814, 5.924, -6.107], [5.802, 4.873, -4.557], [2.89, 7.029, -4.557], [7.328, 10.013, -4.557], [1.364, 1.888, -4.557], [4.192, 3.996, -4.557], [4.5, 7.906, -4.557], [1.58, 3.888, -4.557], [7.111, 8.013, -4.557], [4.309, 0.045, -4.557], [4.382, 11.857, -4.557], [4.339, 10.824, -3.038], [4.352, 1.078, -3.038], [2.982, 4.062, -3.038], [5.709, 7.839, -3.038], [2.729, 9.947, -3.038], [5.962, 1.955, -3.038], [5.926, 9.839, -3.038], [2.766, 2.062, -3.038], [2.847, 5.996, -3.038], [5.844, 5.906, -3.038], [5.802, 4.873, -1.519], [2.89, 7.029, -1.519], [7.328, 10.013, -1.519], [1.364, 1.888, -1.519], [4.192, 3.996, -1.519], [4.5, 7.906, -1.519], [1.58, 3.888, -1.519], [7.111, 8.013, -1.519], [4.309, 0.045, -1.519], [4.382, 11.857, -1.519], [4.339, 10.824, 0.0], [4.352, 1.078, 0.0], [2.982, 4.062, 0.0], [5.709, 7.839, 0.0], [2.729, 9.947, 0.0], [5.962, 1.955, 0.0], [5.926, 9.839, 0.0], [2.766, 2.062, 0.0], [2.847, 5.996, 0.0], [5.844, 5.906, 0.0], [5.802, 4.873, 1.519], [2.89, 7.029, 1.519], [7.328, 10.013, 1.519], [1.364, 1.888, 1.519], [4.192, 3.996, 1.519], [4.5, 7.906, 1.519], [1.58, 3.888, 1.519], [7.111, 8.013, 1.519], [4.309, 0.045, 1.519], [4.382, 11.857, 1.519], [4.339, 10.824, 3.038], [4.352, 1.078, 3.038], [2.982, 4.062, 3.038], [5.709, 7.839, 3.038], [2.729, 9.947, 3.038], [5.962, 1.955, 3.038], [5.926, 9.839, 3.038], [2.766, 2.062, 3.038], [2.847, 5.996, 3.038], [5.844, 5.906, 3.038], [5.802, 4.873, 4.557], [2.89, 7.029, 4.557], [7.328, 10.013, 4.557], [1.364, 1.888, 4.557], [4.192, 3.996, 4.557], [4.5, 7.906, 4.557], [1.58, 3.888, 4.557], [7.111, 8.013, 4.557], [4.309, 0.045, 4.557], [4.382, 11.857, 4.557], [4.344, 10.848, 6.097], [4.342, 1.072, 6.079], [2.981, 4.061, 6.059], [5.707, 7.834, 6.061], [2.738, 9.961, 6.088], [5.953, 1.938, 6.083], [5.926, 9.858, 6.1], [2.756, 2.042, 6.088], [2.85, 6.001, 6.081], [5.842, 5.897, 6.1], [7.314, 10.057, 7.55], [1.365, 1.863, 7.564], [2.895, 7.081, 7.559], [1.578, 3.844, 7.559], [7.114, 8.063, 7.593], [5.797, 4.823, 7.597], [4.195, 3.93, 7.603], [4.509, 7.948, 7.616], [4.377, 11.844, 7.665], [4.279, 0.074, 7.641], [2.89, 5.967, 9.012], [2.941, 4.071, 9.068], [5.841, 5.878, 9.105], [2.608, 10.083, 9.139], [5.748, 7.783, 9.09], [6.024, 1.906, 9.138], [2.836, 2.051, 9.183], [4.408, 1.087, 9.18], [4.24, 10.883, 9.244], [5.78, 9.85, 9.231], [1.539, 3.912, 10.417], [7.19, 7.995, 10.432], [7.163, 9.923, 10.572], [1.471, 2.052, 10.602], [2.822, 6.827, 10.605], [4.168, 4.091, 10.701], [5.879, 4.99, 10.728], [4.564, 7.607, 10.707], [1.444, 0.08, 10.792], [4.435, 0.116, 10.785], [3.571, 9.585, 11.661], [5.508, 2.604, 12.098], [4.002, 3.442, 12.238], [4.729, 8.414, 12.183], [4.102, 0.284, 12.422], [4.57, 11.65, 12.45], [2.567, 6.043, 12.753], [2.668, 1.821, 13.055], [6.833, 7.816, 12.813], [6.247, 10.133, 12.903], [6.012, 5.649, 13.048], [2.556, 9.505, 12.999], [6.304, 1.918, 13.416], [1.883, 4.02, 13.448], [8.566, 11.483, 13.886], [4.09, 5.128, 14.081], [3.323, 7.708, 14.088], [4.612, 1.465, 14.833], [6.938, 7.39, 14.954], [2.494, 1.192, 15.321], [5.369, 8.928, 15.058], [0.92, 2.753, 15.558], [6.807, 10.751, 15.2], [2.414, 4.492, 15.544], [6.128, 5.253, 15.529], [3.216, 9.641, 15.438], [4.754, 11.073, 16.106], [4.634, 3.548, 15.625], [4.546, 6.816, 15.714], [6.018, 0.599, 16.338], [2.369, 6.542, 16.551], [3.852, 0.429, 17.019], [2.969, 2.828, 17.048], [7.317, 9.032, 16.804], [0.801, 2.56, 17.854], [5.121, 8.745, 17.384], [5.009, 4.099, 17.953], [3.534, 10.13, 18.079], [6.469, 5.793, 17.865], [5.011, 11.808, 18.323], [2.904, 4.854, 18.078], [7.225, 10.672, 18.516], [4.372, 6.584, 18.009], [5.788, 0.55, 18.701], [2.761, 8.047, 18.416], [4.202, 2.062, 18.736], [6.407, 7.802, 18.975], [2.059, 1.822, 19.529], [1.218, 4.184, 19.476], [5.474, 10.048, 19.755], [4.884, 4.005, 20.341], [3.365, 9.748, 20.429]]}, "structure_relaxed_in_r2scan": {"lattice_angstrom": [[5.808, 0.0, 0.0], [2.884, 11.902, 0.0], [-1.313, 3.625, 35.955]], "species": ["Ni", "Si", "Ni", "Si", "Si", "Si", "Ni", "Ni", "Si", "Si", "Ni", "Ni", "Ni", "Ni", "Si", "Ni", "Ni", "Si", "Ni", "Si", "Ni", "Si", "Si", "O", "Si", "O", "Ga", "O", "O", "Si", "O", "Si", "O", "O", "O", "O", "Ga", "O", "O", "Ga", "Ga", "O", "Ga", "Ga", "O", "O", "O", "Ga", "O", "Ga", "O", "Ga", "Ga", "Ga", "Ga", "O", "O", "O", "O", "O", "O", "Ga", "Ga", "Ga", "Ga", "O", "O", "O", "O", "O", "O", "Ga", "Ga", "Ga", "Ga", "O", "O", "O", "O", "O", "O", "Ga", "Ga", "Ga", "Ga", "O", "O", "O", "O", "O", "O", "Ga", "Ga", "Ga", "Ga", "O", "O", "O", "O", "O", "O", "Ga", "Ga", "Ga", "Ga", "O", "O", "O", "O", "O", "O", "Ga", "Ga", "Ga", "Ga", "O", "O", "O", "O", "O", "O", "Ga", "Ga", "Ga", "Ga", "O", "O", "O", "O", "O", "O", "Ga", "Ga", "Ga", "Ga", "O", "O", "O", "O", "O", "O", "Ga", "Ga", "Ga", "O", "O", "Ga", "O", "O", "O", "O", "O", "Ga", "O", "O", "Ga", "O", "O", "Ga", "Ga", "O", "O", "O", "Ga", "Ga", "Ga", "O", "Ga", "O", "O", "O", "O", "O", "Si", "Si", "Si", "Si", "Si", "Ni", "Ni", "Ni", "Si", "Si", "Si", "Ni", "Ni", "Ni", "Ni", "Ni", "Si", "Si", "Ni", "Ni", "Si", "Si", "Ni", "Si", "Ni", "Si", "Si", "Si", "Ni", "Ni", "Ni", "Ni", "Si", "Si", "Ni", "Ni", "Si", "Si", "Si", "Si", "Ni", "Ni", "Si", "Si", "Ni", "Ni", "Ni", "Ni", "Si", "Si"], "cartesian_positions_angstrom": [[4.588, 1.725, -15.649], [6.053, 3.518, -15.635], [3.232, 7.646, -15.11], [4.721, 9.363, -14.84], [6.913, 8.354, -15.11], [2.363, 2.425, -15.277], [3.942, 4.036, -15.277], [2.562, 10.045, -14.886], [2.229, 5.311, -14.796], [6.784, 11.614, -14.675], [4.657, 11.442, -14.048], [5.445, 7.441, -13.77], [6.343, 2.021, -13.93], [5.954, 5.015, -13.866], [4.059, 2.0, -13.43], [3.533, 5.982, -13.158], [2.429, 3.657, -13.222], [2.729, 8.318, -12.932], [6.629, 9.654, -12.997], [7.126, 6.374, -12.429], [6.33, 12.046, -12.424], [4.546, 4.067, -12.4], [1.31, 0.923, -12.128], [3.771, 8.8, -11.702], [4.938, 9.988, -11.556], [3.822, 11.3, -11.313], [7.756, 10.326, -10.995], [4.984, 3.461, -10.875], [4.277, 0.189, -10.712], [6.385, 2.608, -10.539], [1.622, 3.946, -10.296], [7.105, 5.67, -10.181], [5.488, 9.773, -10.0], [5.83, 5.801, -9.211], [2.666, 5.886, -9.188], [2.473, 9.848, -9.202], [4.296, 0.966, -9.128], [5.939, 1.956, -9.052], [2.83, 2.031, -8.914], [2.954, 3.91, -8.854], [4.246, 9.82, -8.702], [4.379, 11.534, -7.743], [2.811, 7.088, -7.691], [5.834, 4.904, -7.628], [4.285, 8.228, -7.613], [7.184, 11.849, -7.603], [4.235, 4.015, -7.533], [1.45, 1.642, -7.612], [1.572, 3.861, -7.476], [7.375, 9.941, -7.51], [7.074, 8.065, -7.5], [4.352, 10.832, -6.047], [4.363, 1.024, -6.097], [2.959, 4.089, -6.037], [5.681, 7.857, -6.144], [2.741, 9.975, -6.022], [6.023, 1.804, -6.142], [5.93, 9.851, -6.065], [2.781, 2.003, -6.068], [2.88, 6.037, -6.141], [5.809, 5.925, -6.096], [5.802, 4.873, -4.557], [2.89, 7.029, -4.557], [7.328, 10.013, -4.557], [1.364, 1.888, -4.557], [4.192, 3.996, -4.557], [4.5, 7.906, -4.557], [1.58, 3.888, -4.557], [7.111, 8.013, -4.557], [4.309, 0.045, -4.557], [4.382, 11.857, -4.557], [4.339, 10.824, -3.038], [4.352, 1.078, -3.038], [2.982, 4.062, -3.038], [5.709, 7.839, -3.038], [2.729, 9.947, -3.038], [5.962, 1.955, -3.038], [5.926, 9.839, -3.038], [2.766, 2.062, -3.038], [2.847, 5.996, -3.038], [5.844, 5.906, -3.038], [5.802, 4.873, -1.519], [2.89, 7.029, -1.519], [7.328, 10.013, -1.519], [1.364, 1.888, -1.519], [4.192, 3.996, -1.519], [4.5, 7.906, -1.519], [1.58, 3.888, -1.519], [7.111, 8.013, -1.519], [4.309, 0.045, -1.519], [4.382, 11.857, -1.519], [4.339, 10.824, 0.0], [4.352, 1.078, 0.0], [2.982, 4.062, 0.0], [5.709, 7.839, 0.0], [2.729, 9.947, 0.0], [5.962, 1.955, 0.0], [5.926, 9.839, 0.0], [2.766, 2.062, 0.0], [2.847, 5.996, 0.0], [5.844, 5.906, 0.0], [5.802, 4.873, 1.519], [2.89, 7.029, 1.519], [7.328, 10.013, 1.519], [1.364, 1.888, 1.519], [4.192, 3.996, 1.519], [4.5, 7.906, 1.519], [1.58, 3.888, 1.519], [7.111, 8.013, 1.519], [4.309, 0.045, 1.519], [4.382, 11.857, 1.519], [4.339, 10.824, 3.038], [4.352, 1.078, 3.038], [2.982, 4.062, 3.038], [5.709, 7.839, 3.038], [2.729, 9.947, 3.038], [5.962, 1.955, 3.038], [5.926, 9.839, 3.038], [2.766, 2.062, 3.038], [2.847, 5.996, 3.038], [5.844, 5.906, 3.038], [5.802, 4.873, 4.557], [2.89, 7.029, 4.557], [7.328, 10.013, 4.557], [1.364, 1.888, 4.557], [4.192, 3.996, 4.557], [4.5, 7.906, 4.557], [1.58, 3.888, 4.557], [7.111, 8.013, 4.557], [4.309, 0.045, 4.557], [4.382, 11.857, 4.557], [4.337, 10.854, 6.117], [4.344, 1.072, 6.092], [2.98, 4.055, 6.078], [5.707, 7.839, 6.081], [2.726, 9.975, 6.076], [5.962, 1.924, 6.072], [5.92, 9.865, 6.073], [2.758, 2.039, 6.057], [2.85, 5.997, 6.064], [5.835, 5.898, 6.085], [7.302, 10.056, 7.57], [1.366, 1.864, 7.591], [2.885, 7.073, 7.558], [1.58, 3.846, 7.521], [7.106, 8.06, 7.543], [5.803, 4.826, 7.601], [4.198, 3.934, 7.584], [4.501, 7.938, 7.599], [4.366, 11.844, 7.67], [4.272, 0.073, 7.634], [2.889, 5.958, 8.992], [2.953, 4.064, 9.076], [5.835, 5.88, 9.087], [2.603, 10.088, 9.133], [5.736, 7.784, 9.096], [6.008, 1.906, 9.132], [2.815, 2.046, 9.135], [4.394, 1.083, 9.188], [4.23, 10.89, 9.272], [5.774, 9.858, 9.191], [1.522, 3.916, 10.345], [7.195, 8.005, 10.339], [7.143, 9.911, 10.582], [1.458, 2.065, 10.62], [2.795, 6.82, 10.596], [4.178, 4.067, 10.657], [5.884, 5.007, 10.732], [4.553, 7.592, 10.67], [1.407, 0.085, 10.802], [4.392, 0.106, 10.768], [3.547, 9.506, 11.68], [5.538, 2.646, 12.091], [3.985, 3.418, 12.208], [4.75, 8.36, 12.174], [4.054, 0.288, 12.411], [4.547, 11.691, 12.486], [2.559, 6.088, 12.768], [2.656, 1.85, 13.018], [6.832, 7.831, 12.898], [6.22, 10.134, 12.899], [5.995, 5.696, 13.034], [2.558, 9.538, 13.031], [6.302, 1.926, 13.415], [1.86, 4.068, 13.451], [8.527, 11.54, 13.882], [4.084, 5.164, 14.077], [3.296, 7.74, 14.154], [4.583, 1.559, 14.824], [6.921, 7.422, 15.03], [2.468, 1.237, 15.266], [5.34, 8.936, 15.172], [0.923, 2.807, 15.552], [6.772, 10.727, 15.194], [2.432, 4.527, 15.542], [6.148, 5.276, 15.526], [3.215, 9.702, 15.447], [4.723, 11.149, 16.068], [4.649, 3.608, 15.619], [4.537, 6.804, 15.754], [5.986, 0.651, 16.26], [2.359, 6.546, 16.616], [3.838, 0.432, 16.963], [3.014, 2.822, 17.01], [7.352, 9.007, 16.822], [0.842, 2.547, 17.837], [5.154, 8.7, 17.437], [5.049, 4.06, 17.966], [3.574, 10.088, 18.064], [6.487, 5.745, 17.892], [5.04, 11.762, 18.299], [2.94, 4.82, 18.09], [7.264, 10.677, 18.457], [4.393, 6.535, 18.061], [5.822, 0.518, 18.621], [2.818, 8.03, 18.434], [4.223, 2.017, 18.733], [6.46, 7.744, 18.979], [2.08, 1.788, 19.514], [1.276, 4.139, 19.49], [5.539, 10.006, 19.719], [4.934, 3.895, 20.353], [3.418, 9.74, 20.416]]}}], "notes_on_the_results": {"known_limit": "This design's search didn't favour stoichiometric faces.", "notes": ["in cell 1 the two interfaces together hold much more O than the semiconductor's formula gives, as the search could add and remove atoms; a real contact with less O to draw on could have another barrier", "the chemical potentials given are in the middle of the range that the two crystals allow; the search could add or remove atoms at those, as if from a reservoir, and the interface energy includes what that gained; had the two crystals been their only source, with pure elements left over, the same cells would give about 1.9 J/m², or less if those elements reacted in turn", "at electron barriers under 0.31 eV the Fermi level is inside r²SCAN's own conduction band, whose electrons may hold the barrier up", "in its cell the two crystals have mixed, so the interface isn't abrupt: the barrier there is that of the mixed layer found, and not of the contact's own crystal and face, and the interface energy includes the heat of that reaction, as far as this thin cell and short search let it go", "the valence edge is the highest level on the k-mesh, without spin–orbit coupling, so the gap and the hole barrier may be a little over this method's converged values"]}, "run_times": ["structure search with the learned potential PET-MAD (223 atoms): 712 s on 16 vCPUs (Intel Xeon).", "r²SCAN relaxation (223 atoms): 339 s on 16 vCPUs (AMD EPYC).", "r²SCAN single point (223 atoms): 2,327 s on 16 vCPUs (AMD EPYC)."]}